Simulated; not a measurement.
{"formula": "NaInTe", "space_group": "Cmcm", "property": "electric field gradients and quadrupole couplings", "method": {"name": "r²SCAN+rVV10", "program": "dft", "known_error": "In our tests on 74 crystals, 83 quadrupole couplings of various elements lay typically 10% from the measured ones, and within 25% four times in five, though small ones can be far off."}, "notes": ["The gradients are for atoms at rest. Vzz is the tensor's principal value of largest size. A coupling is the size of eQVzz/h, for the isotope's tabulated quadrupole moment Q (Stone, IAEA, INDC(NDS)-0833, 2021).", "Spin–orbit coupling is left out, which can move the gradients at and beside In and Te. In our tests it moved some heavy elements' by next to nothing, and Bi's in Bi₂Se₃ by over half."], "caution": "The crystal's structure or ground state is in some doubt; see the notes after the results.", "structure": {"cell": {"a": 4.196, "b": 17.653, "c": 5.079}, "sites": [["Na", "4c", 0, 0.1717, 0.25], ["In", "4c", 0, 0.966, 0.25], ["Te", "4c", 0, 0.3512, 0.25]], "relaxed_in": "r²SCAN+rVV10", "starting_structure": "a calculated one from the Alexandria database"}, "values": {"sites": {"Na": {"Vzz_1e21_V_per_m2": 0.2, "asymmetry": 0.67, "isotope": "23Na", "quadrupole_coupling_size_MHz": 0.503, "highest_NQR_line_MHz": 0.269}, "In": {"Vzz_1e21_V_per_m2": -19.4, "asymmetry": 0.72, "Vzz_axis": "along c", "isotope": "115In", "quadrupole_coupling_size_MHz": 363, "highest_NQR_line_MHz": 57.9}, "Te": {"Vzz_1e21_V_per_m2": -23.1, "asymmetry": 0.07}}}, "ground_state": {"method": "r²SCAN+rVV10", "program": "dft", "energy_above_hull_meV_per_atom": 7, "magnetic_order": "none"}, "notes_on_the_results": {"notes": ["By Löwdin's projections, In's p orbital along the axis of Vzz holds 0.85 electrons, and the two across it 0.54 each on average. These counts move charge from anions to cations, so they compare only between sites with like neighbours, and to about 0.03 electron. In our tests such counts followed large changes of a gradient, but not always those of about 10%.", "The remaining notes are on the crystal's structure and ground state.", "The crystal's relaxation began in space group P2_1/m with 6 atoms in the primitive cell, and ended within 0.03 Å of the higher symmetry of space group Cmcm.", "In r²SCAN+rVV10, a gap as narrow as this crystal's is often half the real one, or less."]}, "run_times": {"this_property": ["r²SCAN+rVV10 single point with electric field gradients (6 atoms, 216 k-points): 27 s on 4 vCPUs (Intel Xeon).", "r²SCAN+rVV10 single point (6 atoms, 216 k-points): 35 s on 4 vCPUs (Intel Xeon).", "Together these used 4.1 vCPU-minutes."]}}